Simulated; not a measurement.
{"material": "amorphous Ti₀.₇Al₀.₃O₁.₃₅N₀.₃₄ on GaN", "family": "amorphous insulators on GaN and silicon carbide", "design": {"channel": "GaN", "host": "Ti", "guest": "Al", "share": 0.3, "nitrogen": 0.2}, "what": "band alignment of amorphous Ti₀.₇Al₀.₃O₁.₃₅N₀.₃₄ on GaN(0001)", "method": "The line-up is the mean of 10 stacks in r²SCAN, and the insulator's edges are the median of 6 vibrating cells in dielectric-dependent PBE0. All were quenched with the learned potential PET-MAD. The channel's edges are HSE06's, with spin–orbit coupling. The code is our DFT code, but for the channel's lattice and spin–orbit shift and the permittivity, which are VASP's. The interfaces are abrupt, with no interlayer. A stack has a gap if r²SCAN gives it over 0.3 eV at its one k-point. The others are averaged in, and the barriers are unsound if they are the majority. VASP is version 6.6.1, in our patched build r9 for the channel, and our patched build r10 for the permittivity. Stacks and cells of the glass are tested by their structures, with limits of our own, and those that fail are left out of the means. A stack fails if no chain of bonds leads through its insulator, if it holds a molecule of N₂, or if it partly crystallised. A cell of the glass fails for either of the last two reasons, and also counts as partly crystallised if neighbouring cations' bond-order vectors q₆ overlap by over 0.5 on average. One with a bond between two anions is also run in r²SCAN on 2×2×2 k-points, and fails unless it has a gap of at least 0.5 eV there. Any that fail several tests are counted under only one. The method's own check against measurements was made without these tests. In 1 of the 6 cells of the glass that count, the relaxation stopped with a force of over 0.1 eV/Å left. The largest is 0.32 eV/Å. In 2 of the 6 cells of the glass that count, the conduction edge passes over a different number of empty levels in the snapshot than at rest, so its shift with the vibrations is partly a change of level. PET-MAD gives forces in two ways, as the gradient of its energy and by a quicker direct prediction, which needn't agree with it. The glass alone was quenched with the gradient. The stacks, and the glasses in the method's own check against measurements, were quenched with the direct forces. On average, the middles of the stacks' films are 89% as dense as the glass. In 1 of the 10 stacks that count, the film has a bond between two anions. The optical permittivity is from r²SCAN in VASP.", "check_against_measurements": {"summary": "Barriers for holes were compared with 18 photoemission values from three groups, mostly of simple oxides on GaN. A change of insulator within one group's values was 0.63 eV off, against 1.03 eV for predicting no change, but among the metal oxides alone it was hardly better than predicting no change. Barriers for electrons failed the same check (1.6 eV off, no better than no change), and oxynitrides, the interface's own dipole and the other properties are unchecked.", "properties": {"barrier for holes": {"bar": "missed, with an error in a change of 0.63 eV, where 0.5 was allowed and predicting no change gives 1.03", "least_change_taken_as_resolved": "0.65 eV"}}, "failed": {"barrier for electrons": "an error in a change of 1.63 eV, against a bar of 0.50 and 1.60 for predicting no change"}}, "known_limit": "Against 12 measured cases on GaN and SiC, ten of this method's conduction edges were within about 0.8 eV, as often high as low. MgO's was about 3 eV too low, and that of an oxide of Al and Ti 1.5 eV too high. So a change in the barrier for electrons between insulators was no better than predicting none.", "caveats": ["By our own rule, a cell is partly crystallised if its cations' strongest Bragg peak is over half a perfect crystal's. Glassy ones have 0.15 to 0.4 of it, and some lie between.", "The hybrid's gaps of these glasses can miss those of real films by about 2 eV either way. Silica's is 9.9 eV against a measured 8.9 (Afanas'ev and Stesmans, 2000), and MgO's barriers on GaN are 2.3 eV for holes and 0.1 for electrons, against a measured 1.2 and 2.8 (Supardan and colleagues, 2019)."], "why_null": "On GaN, this method put the conduction edge about 3 eV too low for MgO, and 1.5 eV too high for an oxide of Al and Ti, so it gives no barrier for electrons for insulators like those.", "against_photoemission": "This very pair wasn't compared. In the check's TiO₂ on GaN, the insulator's conduction edge over the channel's valence edge is 0.53 eV above one group's measured value, and the barrier for holes is 0.34 eV above one group's measured value. Nitrogen moves the valence edge, and this design may miss by another amount.", "percent_of_stacks_with_a_gap": 90.0, "channel_gap_ev": 3.154, "values": {"electron_barrier_ev": null, "hole_barrier_ev": 0.113, "insulator_gap_ev": 3.72, "density_g_cm3": 3.462, "optical_permittivity": 5.023}, "standard_errors_of_sampling": {"electron_barrier_ev": null, "hole_barrier_ev": 0.087, "insulator_gap_ev": 0.144, "density_g_cm3": 0.064, "optical_permittivity": 0.171}, "tests_of_the_structures": {"stacks": {"calculated": 10, "passed": 10}, "cells_of_the_glass": {"calculated": 6, "passed": 6}}, "definitions": "The barrier for holes is the channel's valence edge less the insulator's, and that for electrons is the insulator's conduction edge less the channel's. By our own rule, the glass's valence edge passes over one filled level for every 20 anions, which in oxides usually puts it 0.2 to 0.7 eV under the highest, and with nitrogen can put it further. Its conduction edge passes over up to as many empty levels that are spread over fewer than ten atoms.", "run_times": ["r²SCAN and HSE06 on the channel's crystal in our DFT code (4 atoms): 11 s on 16 vCPUs (Intel Xeon).", "melt and quench of the insulator on the channel with PET-MAD, 10 runs (294 atoms): 1,050 to 2,943 s each on 16 vCPUs (AMD EPYC).", "r²SCAN relaxation of the stack in our DFT code, 10 runs (384 atoms): 366 to 888 s each on 16 vCPUs (AMD EPYC, Intel Xeon).", "melt, quench and vibrations of the glass with PET-MAD, on its energy's gradient, 6 runs (110 atoms): 2,274 to 2,552 s each on 4 vCPUs (Intel Xeon).", "r²SCAN relaxation of the glass in our DFT code, 6 runs (110 atoms): 135 to 462 s each on 16 vCPUs (AMD EPYC, Intel Xeon).", "levels of the glass in our DFT code, once with HSE06 and twice with dielectric-dependent PBE0, 6 runs (110 atoms): 293 to 779 s each on 16 vCPUs (AMD EPYC, Intel Xeon)."]}